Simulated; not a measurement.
{"formula": "In2O3", "space_group": "R-3", "property": "refractive index and optical absorption", "method": {"name": "r²SCAN by independent particles, moved to HSE06's gap, without excitons, local fields, phonons or spin–orbit coupling", "program": "dft", "known_error": "In our tests on 54 crystals with direct gaps over 1.2 eV, it missed the refractive index measured below the gap by 3% on average, while Abbe numbers were about a quarter too high, and absorption near the edge was often only half the measured."}, "notes": ["The onsets share the error of HSE06's gap. In our tests on 31 oxides and halides of Zn, Cd, Ga, In, Ge, Sn or Sb, HSE06's gap was nearly always narrower than the measured one, by 0.55 eV on average.", "The remaining notes are on the crystal's structure and ground state.", "The gap of an oxide of Zn, Cd, In or tetravalent Sn in r²SCAN is often half the real one."], "caution": "The crystal's structure or ground state is in some doubt; see the notes after the results.", "values": {"refractive_index_at_long_wavelengths": 1.98, "electronic_permittivity": 3.93, "refractive_index_at_589_nm": 2.05, "refractive_index_at_589_nm_by_polarisation": {"across c": 2.07, "along c": 2.0}, "birefringence_at_long_wavelengths": 0.068, "birefringence_at_589_nm": 0.074, "abbe_number": null, "onset_of_direct_absorption_at_1_per_μm_eV": 3.17, "onset_above_band_gap_eV": 0.44, "onset_of_direct_absorption_at_10_per_μm_eV": 3.89, "direct_absorption_at_589_nm_per_μm": 0, "efficiency_of_an_ideal_solar_cell_0.5_μm_thick_by_direct_absorption_percent": 3.4}, "measured": ["Measured on In2O3 (Ia-3): electronic permittivity 4.08 (single crystal).", "Measured on In2O3 (Ia-3): electronic permittivity 3.95.", "Measured on In2O3 (Ia-3): electronic permittivity 4.5.", "Measured on In2O3 (Ia-3): refractive index 1.958.", "Measured on In2O3 (Ia-3): refractive index 1.9985 (minimum-deviation prism).", "Measured on In2O3 (Ia-3): refractive index 2.1.", "Measured on In2O3 (cubic, Tl2O3 type, Ia-3): refractive index 2.08 (at 589.3 nm).", "Measured on In2O3 (Ia-3): refractive index 1.95 (at 1250 nm).", "Measured on In2O3 (Ia-3): refractive index 2.05 (298 K, at photon energy near the band gap).", "Measured on In2O3 (Ia-3): refractive index 2.043 (single crystal, at 800 nm)."], "structure": {"cell": {"a": 5.551, "c": 15.132}, "sites": [["In", "3a", 0, 0, 0], ["In", "3b", 0, 0, 0.5], ["In", "6c", 0, 0, 0.202], ["O", "18f", 0.0182, 0.3077, 0.0935]], "relaxed_in": "r²SCAN", "starting_structure": "a calculated one from the Alexandria database"}, "ground_state": {"method": "r²SCAN", "program": "dft", "energy_above_hull_meV_per_atom": 93, "magnetic_order": "none"}, "notes_on_the_results": {"notes": ["Every transition is moved up by 0.92 eV, which makes the least direct gap 2.75 eV, as in HSE06. That is also its band gap, to within 0.02 eV.", "The transition across r²SCAN's least direct gap, at Γ, is forbidden or nearly so: its Kane energy 2|p|²/m is under 0.01 eV. The first transition at that point whose mean Kane energy is 1 eV or more lies 0.42 eV higher.", "Direct absorption that is under 1 per μm, but can still matter in a thick piece, begins at the least direct gap of 2.75 eV.", "Some polarisation reaches 1 per μm at 3.16 eV, and at 3.25 eV all of them do, a spread of 0.09 eV. By axis, it is first reached at 3.16 eV across c and 3.25 eV along c.", "Up to 10 eV, the mean ε₂, smoothed by 0.1 eV, has peaks of 2.9 at 7.0 eV, 3.2 at 7.8 eV and 4.2 at 9.2 eV.", "The mean index rises by 0.0557 from 656 to 486 nm, for an Abbe number of 18.8, which doesn't count, since the crystal absorbs at or near those wavelengths.", "Sunlight (AM1.5G) offers 3.6 mA/cm² above the band gap of 2.74 eV, of which a film 500 nm thick on a mirror, with no reflection at its front, absorbs 1.5. With only the radiative loss of a perfect absorber with that gap, a film's efficiency would be 3.4%.", "The remaining notes are on the crystal's structure and ground state.", "The crystal lies 93 meV per atom above another structure of this formula, a measured one (COD 2310009) in space group Ia-3."]}, "run_times": {"this_property": ["HSE06 single point (10 atoms, 4×4×4 k-mesh): 8 s on 16 vCPUs (AMD EPYC).", "r²SCAN single point with independent-particle optics (10 atoms, 5×5×5 k-mesh, 74 bands, k·p interpolation between the k-points): 20 s on 4 vCPUs (AMD EPYC).", "r²SCAN single point with independent-particle optics (10 atoms, 5×5×5 k-mesh, 1 k-point for the optics, 15 empty bands): 7 s on 4 vCPUs (AMD EPYC).", "Together these used 3.9 vCPU-minutes."]}}